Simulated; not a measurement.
{"fragment": "AlF", "formula": "AlF", "face": "Rh(111)", "about": "Part of a network of reactions for the thermal atomic layer deposition of Rh on itself. The slab was cut from the crystal at rev-vdW-DF2's lattice (a = 3.811 Å), and is 6.6 Å thick, with its lowest 50% of atoms held. In rev-vdW-DF2's tests of this slab with Cl, CO and an adatom, a finer k-mesh than the energies' moved an energy of adsorption by up to 0.01 eV (0.6%), a wider cell (where the site was the same) by 0.04 eV (2.1%), and more held layers by 0.06 eV (3.0%), where the percentages are of those energies' mean size. The clean slab has no moment in rev-vdW-DF2, but r²SCAN+rVV10 has a magnetic state that is 3 meV an atom lower, which isn't used.", "method": "Plane-wave PAW DFT. rev-vdW-DF2 made the structures and vibrations, from starts that learned potentials proposed, and r²SCAN+rVV10, optB88-vdW and RPBE are single points on those structures. optB88-vdW is close kin to rev-vdW-DF2, so their agreement shows little, and RPBE has no dispersion, so it binds large fragments too weakly. A star marks what is adsorbed. Each fragment is alone in its cell on a clean face, where a film that grows is crowded and rough. Energies are electronic, with no zero-point energy unless they say so. The slab is Rh64, with its lowest 32 atoms held, in a cell of 1.01 nm² by 22.5 Å, with a dipole correction. Its k-mesh is 2×2 shifted for structures and 3×3 shifted for energies, which are extrapolated from a Gaussian smearing of 0.2 eV. Each energy had a search for lower electronic states. rev-vdW-DF2's also tested for a magnet, and the other methods have spin only where it found one. Free molecules and solids were relaxed in rev-vdW-DF2 too, in cells and meshes of their own, and each method has one cutoff for them and the slab. Atoms count as bonded within 1.22 times the sum of their covalent radii plus 0.1 Å, and hollows of different stacking aren't told apart. Wavenumbers are with the slab held still, so by the reduced mass the stretch of a bond to one of its atoms is too low, by up to about half where that atom is much the lighter.", "search": "The learned potential PET-MAD relaxed 40 starts, which were made by docking it at random sites. It then tried 16 changes to the lowest. Another learned potential relaxed 48 more starts. DFT relaxed 3 of the proposed structures.", "known_errors": ["Against 9 binding energies of H, O and small molecules on Ru, Rh and Ir, derived from measurements, the mean absolute error was 0.33 eV (29% of the mean size) in rev-vdW-DF2, 0.49 (43%) in r²SCAN+rVV10, 0.33 (29%) in optB88-vdW and 0.29 (25%) in RPBE. In rev-vdW-DF2, all of them were too strong. RPBE's error is mostly that of NH₃ and two alkanes, which it binds too weakly or not at all. In rev-vdW-DF2, 7 differences between them of over 0.2 eV (0.61 on average) were 25% off, and 100% had the right sign. So rev-vdW-DF2 missed our pass mark (0.2 eV and 25%, with differences under 50% off and 85% right in sign). Trends between faces are barely tested. No measured case had a halogen, a precursor or a large ligand, or was on Mo or a compound.", "In all 26 whole reactions that were checked against tabulated enthalpies (of metal halides, carbonyls and RuO₄), all four methods put the way from the gaseous precursor to the film too far uphill, by a mean 1.6 to 1.9 eV a molecule (47% to 57% of the mean size). Their spread doesn't show this error, and how it's shared among the steps is unknown.", "A random 75 early fragments were searched again, about three times as hard and from another seed. In rev-vdW-DF2 that found a state over 0.1 eV lower (3% of a mean formation energy) in 6 of them, by at most 0.8 eV. The larger ones among them had had about 50 to 65 starts on PET-MAD, where later ones have 112."], "adsorption_energy_eV": {"reaction": "AlF(g) → AlF*", "rev-vdW-DF2": -3.17, "r²SCAN+rVV10": -3.7, "optB88-vdW": -3.13, "RPBE": -2.78, "range": "0.92 eV, 29% of their mean size (0.57 eV without RPBE)", "signs": "agree"}, "formation_energy_eV": {"reaction": "Al(solid) + HF(g) → AlF* + 0.5 H2(g)", "rev-vdW-DF2": -3.12, "r²SCAN+rVV10": -3.24, "optB88-vdW": -3.28, "RPBE": -2.72, "range": "0.56 eV, 18% of their mean size (0.16 eV without RPBE)", "signs": "agree"}, "desorption": {"about": "Whole, by detailed balance with an ideal gas, assuming that every collision sticks with no barrier, on 15 sites a nm². It may react sooner. The adsorbate's atoms vibrate harmonically on a rigid slab, with imaginary modes and those under 50 cm⁻¹ raised to that, which understates the entropy of what is loosely bound.", "°C": [200, 300, 400], "rev-vdW-DF2_zero_point_change_on_adsorbing_eV": 0.05, "free_energy_of_adsorption_at_10_Pa_eV": {"rev-vdW-DF2": [-2.0, -1.77, -1.54], "r²SCAN+rVV10": [-2.53, -2.3, -2.07], "optB88-vdW": [-1.96, -1.72, -1.49], "RPBE": [-1.61, -1.38, -1.15]}, "log10_rate_constant_per_s": {"rev-vdW-DF2": [-17.2, -11.5, -7.5], "r²SCAN+rVV10": [-22.9, -16.2, -11.5], "optB88-vdW": [-16.8, -11.1, -7.2], "RPBE": [-13.1, -8.1, -4.6], "range": [9.8, 8.1, 6.9], "range_without_RPBE": [6.1, 5.1, 4.3]}}, "in_rev-vdW-DF2": {"bonded": "Al to 3 Rh", "bonds_to_the_slab_Å": {"Al1–Rh(s)": [2.46, 2.46, 2.46]}, "own_bonds_Å": {"Al1–F2": 1.66}, "bader_charge_e": 1.13, "bader_charges_e": {"Al1": 2.0, "F2": -0.87}, "work_function_eV": {"clean": 5.43, "with_it": 5.87}, "d_band_centre_of_the_bonded_atoms_when_clean_eV": -1.77, "largest_move_of_a_slab_atom_Å": 0.07, "wavenumbers_cm-1": "78 79 158 160 244 834", "poses_and_their_eV_above_it_on_the_structures_mesh": [["Al to 3 Rh", 0.0], ["Al to 3 Rh", 0.05]], "structure_Å": "Al1 0.00 0.00 1.90; F2 0.00 0.00 3.55; Rh(s) -1.40 -0.80 0.04; Rh(s) 1.39 -0.80 0.04; Rh(s) -0.01 1.62 0.04"}, "run_times": ["a search for a fragment's poses with the learned potential PET-MAD (66 atoms): 245 s on 16 vCPUs (Intel Xeon).", "relaxations with a learned potential, and not DFT (66 atoms): 3 s on one shared H100.", "rev-vdW-DF2 relaxation of a slab, 4 runs (64 to 66 atoms): 27 to 182 s each on 16 vCPUs (AMD EPYC, Intel Xeon).", "rev-vdW-DF2 single point on a slab, with a search for lower electronic states, 3 runs (64 to 66 atoms): 21 to 724 s each on 16 vCPUs (AMD EPYC, Intel Xeon).", "r²SCAN+rVV10 single point on a slab, with a search for lower electronic states, 2 runs (64 to 66 atoms): 103 to 125 s each on 16 vCPUs (AMD EPYC).", "optB88-vdW single point on a slab, with a search for lower electronic states, 2 runs (64 to 66 atoms): 43 to 153 s each on 16 vCPUs (AMD EPYC, Intel Xeon).", "RPBE single point on a slab, with a search for lower electronic states, 2 runs (64 to 66 atoms): 26 to 93 s each on 16 vCPUs (AMD EPYC, Intel Xeon).", "rev-vdW-DF2 force constants of an adsorbate by finite differences in the DFT code (66 atoms): 189 s on 16 vCPUs (AMD EPYC)."]}